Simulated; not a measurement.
{"formula": "Hf2AuAl", "space_group": "P4/mmm", "property": "relaxed structure and formation energy", "method": {"name": "r²SCAN", "program": "our DFT code", "known_error": "On alloys and other crystals with few anions or none in our tests, it missed measured formation enthalpies by 0.05 eV per atom and volumes by 1.5% on average. Its competing phases and elements may have used any of our builds. Put on one zero, their energies agreed within 0.13 meV per atom in nine of ten, but about one magnetic run in fifty ended in another state."}, "notes": ["A learned potential took the relaxation's first steps, and DFT finished it. No distortion of lower symmetry was looked for, except any that an order of spins or orbitals brings, so the crystal may be unstable against one.", "The values with spin–orbit coupling rest on a further run, with no atom moved. All the others leave it out. In our tests on six compounds, our DFT code and VASP differed by 0.01 eV per atom on average in the coupling's effect on the formation energy.", "The hull is built from a list of measured and predicted phases of these elements, in the same method. Most of those were relaxed by a learned potential and then loosely by DFT, which in a few left the potential's cell as it was.", "In our tests the cohesive energies of 22 transition metals missed by 0.4 eV per atom on average, and a compound carries its elements' errors in proportion.", "The states at the Fermi level are averaged over about 0.1 eV.", "The formation energy is relative to hcp Hf, fcc Au and fcc Al.", "Our list of phases has no other structure of this formula, so none was compared."], "structure": {"cell": {"a": 3.039, "c": 8.125}, "sites": [["Hf", "2g", 0, 0, 0.251], ["Au", "1c", 0.5, 0.5, 0], ["Al", "1d", 0.5, 0.5, 0.5]], "relaxed_in": "r²SCAN", "before_relaxation": {"source": "a calculated one from the Alexandria database", "space_group": "P4/mmm", "cell": {"a": 3.054, "c": 8.157}, "sites": [["Hf", "2g", 0, 0, 0.2521], ["Au", "1c", 0.5, 0.5, 0], ["Al", "1d", 0.5, 0.5, 0.5]]}}, "values": {"formation_energy_eV_per_atom": -0.436, "energy_above_hull_meV_per_atom": 96, "cohesive_energy_eV_per_atom": 5.37, "band_gap_eV": 0.0, "states_at_fermi_level_per_eV_per_atom": 0.76, "unenhanced_sommerfeld_coefficient_mJ_per_K2_per_mol_of_atoms": 1.8, "density_g_per_cm3": 12.85, "volume_Å3_per_atom": 18.76, "magnetic_order": "none", "formation_energy_with_spin_orbit_eV_per_atom": -0.449, "band_gap_with_spin_orbit_eV": 0.0, "states_at_fermi_level_with_spin_orbit_per_eV_per_atom": 0.79, "dimensions_of_bonding": 3, "is_polar": false, "nearest_neighbours_Å": {"Hf–Al": 2.95, "Hf–Au": 2.96}, "neighbours": {"Hf": "4 Al at 2.95 Å, 4 Au at 2.96 Å and 4 Hf at 3.04 Å [cuboctahedron]", "Au": "8 Hf at 2.96 Å and 4 Au at 3.04 Å [cuboctahedron]", "Al": "8 Hf at 2.95 Å and 4 Al at 3.04 Å [cuboctahedron]"}, "lowest_mixture_of_other_formulas": [{"formula": "HfAu", "space_group": "P4/nmm", "share_of_atoms": 0.444, "formation_energy_eV_per_atom": -0.584, "structure_is_from": "the Materials Project"}, {"formula": "Hf4Al3", "space_group": "P6/mmm", "share_of_atoms": 0.389, "formation_energy_eV_per_atom": -0.446, "structure_is_from": "the Materials Project"}, {"formula": "Hf2AuAl3", "space_group": "R-3m", "share_of_atoms": 0.167, "formation_energy_eV_per_atom": -0.591, "structure_is_from": "the Materials Project"}], "energy_above_that_mixture_meV_per_atom": 96}, "notes_on_the_results": {"notes": ["No lower state came from starting with parallel or opposed spins. The first, coarse run had moments, which died in the relaxation."]}, "run_times": {"relaxation_and_ground_state": ["The learned potential PET-MAD, first guess at the structure, which DFT may not use (4 atoms): 17 s on 4 vCPUs (Intel Xeon).", "Our DFT code, r²SCAN single point, 12 runs: from 4 s (4 atoms, 384 k-points, spin-polarised, light settings) to 22 s (8 atoms, 243 k-points, spin-polarised, light settings) on 4 vCPUs, summing to 1.9 min.", "Our DFT code, r²SCAN relaxation, 2 runs (4 atoms, 486 k-points, spin-polarised, 5 steps): 10 to 13 s each on 4 vCPUs (AMD EPYC).", "Our DFT code, r²SCAN relaxation (4 atoms, 2,890 k-points, 5 steps): 14 s on 16 vCPUs (Intel Xeon).", "Our DFT code, r²SCAN single point with band energies (4 atoms, 588 k-points, bands at 270 k-points): 7 s on 4 vCPUs (AMD EPYC).", "Our DFT code, r²SCAN single point with density of states (4 atoms, 2,000 k-points): 26 s on 4 vCPUs (Intel Xeon).", "Our DFT code, r²SCAN+SOC single point with density of states (4 atoms, 2,000 k-points): 21 s on 16 vCPUs (AMD EPYC).", "Together these used 22 vCPU-minutes."]}}